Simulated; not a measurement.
{"material": "amorphous W₇₁Zr₂₉", "nominal_atomic_percent": {"W": 71.0, "Zr": 29.0}, "how_its_cells_were_made": "The learned potential PET-MAD-S 1.6 cooled 6 melts of about 100 atoms (starting temperature 2900 to 3200 K) at 23 to 25 K/ps, with its pressure corrected to DFT's, to 45% of their starting temperature, and then to 300 K in a few ps. VASP, in r²SCAN at one k-point, without spin, then relaxed each glass's atoms and volume at 0 K. So fast a quench leaves more disorder than a real glass has, and the composition may really crystallise or unmix.", "cell": "Number 2 of 6. One cell's values scatter about the glass's.", "atoms_in_the_cell": {"W": 71, "Zr": 29}, "structure": {"method": "A learned potential's quench, relaxed in r²SCAN by VASP.", "cubic_cell_side_angstrom": 12.237, "positions_angstrom": {"W": [[3.97, 5.63, 9.31], [2.1, 11.46, 10.72], [3.97, 4.48, 11.91], [1.51, 4.31, 4.05], [7.19, 2.11, 6.12], [4.53, 0.42, 10.62], [2.44, 1.27, 8.98], [4.53, 7.21, 11.6], [2.48, 1.97, 11.82], [10.21, 10.96, 6.48], [9.1, 3.02, 4.33], [11.72, 2.98, 5.04], [0.32, 0.2, 0.47], [4.35, 9.91, 11.08], [0.74, 11.61, 2.86], [9.99, 8.35, 5.86], [11.99, 5.03, 10.44], [12.21, 7.77, 10.15], [0.83, 2.14, 2.17], [11.98, 7.13, 0.65], [9.84, 7.4, 2.46], [9.95, 12.03, 8.97], [8.67, 7.56, 10.0], [7.41, 3.65, 8.22], [10.45, 9.34, 9.11], [9.95, 8.69, 12.11], [10.32, 9.98, 3.77], [5.74, 9.4, 6.96], [8.64, 10.86, 11.15], [3.26, 9.68, 6.18], [7.49, 7.46, 3.66], [5.49, 2.11, 0.29], [5.43, 11.84, 5.84], [6.91, 8.82, 11.34], [5.14, 7.67, 4.67], [11.75, 2.89, 11.99], [5.21, 4.13, 7.29], [0.06, 1.09, 10.09], [9.62, 1.45, 6.63], [1.42, 5.95, 8.33], [1.57, 1.39, 4.55], [3.96, 11.01, 8.46], [6.41, 10.95, 9.46], [6.96, 2.64, 2.75], [10.19, 11.28, 1.44], [5.71, 0.3, 2.66], [5.63, 8.03, 9.17], [7.82, 9.6, 5.21], [7.65, 11.85, 7.21], [3.34, 11.84, 4.03], [8.46, 4.92, 2.48], [12.12, 5.49, 5.95], [11.03, 0.44, 4.4], [6.09, 11.42, 0.08], [8.12, 9.4, 8.09], [5.12, 1.31, 7.89], [1.99, 6.41, 11.13], [4.6, 2.98, 9.83], [7.69, 7.04, 0.81], [10.04, 0.89, 11.52], [11.58, 10.63, 11.11], [9.52, 4.09, 6.64], [2.22, 6.99, 5.71], [2.79, 0.26, 6.55], [4.41, 6.75, 7.02], [12.11, 3.7, 7.99], [1.96, 3.8, 10.06], [5.55, 10.12, 3.94], [9.6, 5.94, 4.85], [7.97, 0.61, 0.98], [12.13, 9.39, 1.87]], "Zr": [[8.09, 3.36, 0.03], [0.69, 10.58, 5.32], [7.41, 6.69, 7.11], [0.75, 10.82, 8.37], [7.32, 1.34, 10.15], [0.03, 1.02, 7.13], [11.25, 4.7, 2.64], [3.34, 11.89, 1.14], [6.8, 4.81, 4.93], [5.11, 8.69, 1.63], [8.18, 0.05, 4.12], [10.21, 1.9, 2.07], [10.38, 6.25, 8.23], [2.65, 9.12, 3.46], [3.58, 2.8, 2.24], [0.04, 7.37, 3.88], [3.91, 5.21, 4.43], [4.62, 2.21, 4.96], [1.98, 9.11, 0.09], [2.44, 3.46, 6.89], [9.9, 3.01, 9.48], [6.67, 5.45, 10.44], [7.85, 9.94, 1.92], [5.72, 5.28, 1.81], [0.25, 8.25, 7.14], [9.89, 5.65, 11.95], [2.72, 8.43, 9.09], [1.34, 4.51, 0.85], [2.78, 6.6, 1.92]]}}, "density": {"method": "The volume that VASP's r²SCAN gave after the learned potential's quench.", "known_error": "Against 31 measured amorphous metals it was 3% high on average, and its root-mean-square error in a change was 9%.", "g_per_cm3": 14.2}, "resistivity": {"method": "Calculated by the Kubo–Greenwood formula, in r²SCAN without spin, by our plane-wave PAW DFT code, at 500 eV on a shifted 3×3×3 mesh. The formula's delta function is broadened to a half-width of 0.1 eV at 1/e of its height. The conductivity is averaged over the axes. The structure is VASP's relaxed one, with no thermal motion, so the temperature enters only by the Fermi function. Spin–orbit coupling, localisation beyond the cell, and a real sample's impurities, voids and surfaces are left out.", "known_error": "It narrowly missed our bar on 93 measured amorphous metals with under 40% of Mn, Fe and Co. It was about 10% low on average, and the root-mean-square error of the logarithm was 26% (32% among films), against 53% for one constant. By a split made afterwards, the 71 that are based on transition metals give 21% against 28%, with 83% of clearly different pairs in the right order, where our bar is 85%. All ten that measure over 300 µΩ cm came out at 0.4 to 0.7 of that. Only one of the 93 held nitrogen, and none was a boride or phosphide of an early transition metal.", "at_300_k_microohm_cm": 139.0, "at_other_broadenings_microohm_cm": {"0.05 eV": 141.0, "0.2 eV": 138.0, "0.4 eV": 134.0}, "notes_on_the_results": {"cautions": ["Among the checked alloys that were calculated at 100 to 200 µΩ cm, one constant did as well as this method (22%), so a small difference from another such alloy may not be real."]}}, "density_of_states": {"method": "Our sums over the same levels, in r²SCAN without spin, by our plane-wave PAW DFT code, each broadened by exp(−x²/s²) with s = 0.15 eV, and counting both spins.", "known_error": "It wasn't checked against measurements. A measured Sommerfeld coefficient is larger than the bare one, by the electrons' coupling to vibrations and spins.", "at_the_fermi_level_per_ev_and_atom": 0.82}, "run_times": ["r²SCAN ground state and Kubo–Greenwood sums in our DFT code (100 atoms): 331 s on 16 vCPUs (AMD EPYC)."]}